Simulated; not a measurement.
{"formula": "PbSnTe2", "space_group": "R3m", "property": "Seebeck coefficient against doping and temperature", "of": {"carriers": "holes"}, "method": {"name": "Boltzmann equation at a constant relaxation time, on r²SCAN's bands with spin–orbit coupling and without rVV10", "program": "The DFT code and BoltzTraP2 26.3.1", "known_error": "In our tests on six undoped semimetals at 300 K, it had the wrong sign in four, and missed the measured coefficients by 9 to 177 μV/K. In later tests with the DFT code on ScAs and WSi₂, whose bands overlap by over 1 eV, it had the right signs, and missed their small coefficients by up to 7 μV/K. In our tests on 18 doped crystals with gaps under 1 eV in r²SCAN, it missed 76 measured coefficients by 24 μV/K in the median, and nine in ten by under 100. Our checks add no k-points between the lines that a note describes, so a value can occasionally be off by several times what they show, above all where many bands cross near an edge, as in a supercell."}, "notes": ["Each mass is that of one parabolic band with as many holes and the same conductivity or Seebeck coefficient. Those are of the holes alone, and count the undoped crystal's own among them.", "The values without an axis are for grains of all orientations side by side.", "While one sign of carrier conducts, the coefficient depends on how the relaxation time changes with energy, and not on its length. The second set of values has scattering in proportion to the density of states, which in doped crystals missed measurements by more, nearly always falling short, and sometimes had the wrong sign.", "Doping only moves the Fermi level in the static crystal's bands, which is crude at 10²¹ per cm³. Phonon drag and polarons are left out, and whether the crystal can be so doped or so heated isn't calculated.", "The remaining notes are on the crystal's structure and ground state.", "Without spin–orbit coupling, the gap in r²SCAN+rVV10 of a compound of Pb, Bi or Po can be far wider than the real one, as it is in PbTe and Bi₂Te₃.", "With spin–orbit coupling a gap in r²SCAN+rVV10 is usually too narrow, so it needn't be nearer the real one than the gap without."], "caution": "Some of these results are doubtful; see the notes after them.", "structure": {"cell": {"a": 4.42, "c": 24.235}, "sites": [["Pb", "3a", 0, 0, 0], ["Sn", "3a", 0, 0, 0.172], ["Te", "3a", 0, 0, 0.5937], ["Te", "3a", 0, 0, 0.7713]], "relaxed_in": "r²SCAN+rVV10", "starting_structure": "a calculated one from the Alexandria database"}, "values": {"net_doping_per_cm3": [1e+18, 1e+19, 1e+20, 1e+21], "seebeck_coefficient_microvolt_per_K": {"300 K": [2, 126, 97, 24], "600 K": [-34, 6, 142, 52], "900 K": [-45, -30, 86, 79]}, "seebeck_coefficient_with_scattering_by_density_of_states_microvolt_per_K": {"300 K": [73, 62, 16, 11], "600 K": [1, 12, 36, 22], "900 K": [-23, -18, 20, 32]}, "seebeck_coefficient_by_axis_microvolt_per_K": {"a": {"300 K": [60, 140, 93, 22], "600 K": [18, 54, 144, 46], "900 K": [-5, 9, 108, 71]}, "c": {"300 K": [-117, 80, 110, 29], "600 K": [-116, -78, 138, 62], "900 K": [-104, -91, 44, 95]}}, "conductivity_over_relaxation_time_1e18_per_ohm_m_s": {"300 K": [1.1, 1.7, 9.6, 56], "600 K": [4.7, 4.7, 9.2, 55], "900 K": [10, 10, 12, 53]}, "conductivity_over_relaxation_time_by_axis_1e18_per_ohm_m_s": {"a": {"300 K": [1.2, 1.9, 11, 57], "600 K": [4.4, 4.5, 9.9, 55], "900 K": [9.3, 9.3, 12, 52]}, "c": {"300 K": [1.1, 1.2, 7.6, 55], "600 K": [5.5, 5.1, 7.9, 55], "900 K": [13, 12, 12, 54]}}, "undoped_seebeck_coefficient_microvolt_per_K": {"300 K": -22, "600 K": -38, "900 K": -46}, "undoped_seebeck_coefficient_with_scattering_by_density_of_states_microvolt_per_K": {"300 K": 69, "600 K": 0, "900 K": -24}, "undoped_seebeck_coefficient_by_axis_microvolt_per_K": {"a": {"300 K": 40, "600 K": 13, "900 K": -6}, "c": {"300 K": -140, "600 K": -120, "900 K": -105}}, "undoped_conductivity_over_relaxation_time_1e18_per_ohm_m_s": {"300 K": 1.1, "600 K": 4.7, "900 K": 10}, "undoped_conductivity_over_relaxation_time_by_axis_1e18_per_ohm_m_s": {"a": {"300 K": 1.1, "600 K": 4.3, "900 K": 9.3}, "c": {"300 K": 1.2, "600 K": 5.5, "900 K": 13}}, "undoped_carriers_of_each_sign_per_cm3": {"300 K": 4.3e+18, "600 K": 2.2e+19, "900 K": 5.6e+19}, "fermi_level_below_the_valence_band_top_eV": {"300 K": [0.0, 0.03, 0.14, 0.38], "600 K": [0.0, 0.02, 0.11, 0.37], "900 K": [0.0, 0.01, 0.07, 0.36]}, "conductivity_mass_in_electron_masses": {"300 K": [0.19, 0.21, 0.29, 0.5], "600 K": [0.29, 0.29, 0.33, 0.52], "900 K": [0.36, 0.36, 0.38, 0.54]}, "seebeck_mass_in_electron_masses": {"300 K": [0.36, 0.41, 0.75, 0.8], "600 K": [0.66, 0.68, 0.8, 0.87], "900 K": [0.81, 0.81, 0.85, 0.93]}, "highest_power_factor_over_relaxation_time_1e10_W_per_m_K2_s": {"300 K": 9.8, "600 K": 25, "900 K": 37}, "doping_at_that_power_factor_per_cm3": {"300 K": 2e+20, "600 K": 3e+20, "900 K": 5e+20}, "seebeck_coefficient_at_that_power_factor_microvolt_per_K": {"300 K": 76, "600 K": 114, "900 K": 109}, "with_a_coefficient_of_at_least_100_microvolt_per_K": {"highest_power_factor_over_relaxation_time_1e10_W_per_m_K2_s": {"300 K": 9.0}, "doping_at_that_power_factor_per_cm3": {"300 K": 9e+19}, "seebeck_coefficient_at_that_power_factor_microvolt_per_K": {"300 K": 101}}, "gap_of_these_bands_eV": 0.03}, "ground_state": {"method": "r²SCAN+rVV10", "program": "dft", "energy_above_hull_meV_per_atom": 58, "magnetic_order": "none"}, "notes_on_the_results": {"notes": ["The undoped crystal's own electrons and holes change the coefficient by 10 μV/K or more up to 10¹⁹ per cm³ at 300 K, up to 10²⁰ at 600 K and up to 10²⁰ at 900 K, and the second set's often at heavier doping and lower temperature too. Those values, of which some even have their sign reversed, hang on the gap, and on giving electrons and holes the same relaxation time. r²SCAN usually makes a gap too narrow. HSE06 gives these bands a gap of 0.16 eV.", "The bands have a gap of 0.03 eV, against a gap of 0.36 eV without spin–orbit coupling. A narrow gap or an overlap can change much with the method, and these results with it.", "Within 0.3 eV of their top, the valence bands have maxima at a point near k = (0, 0.04, 0.02) (one valley, with one spin), at a point near k = (0, 0.16, 1.37) (6 valleys, with one spin, 0.07 eV lower) and at a point near k = (0, 0.16, 1.38) (6 valleys, with one spin, 0.17 eV lower). Here k is in the reciprocal axes of the conventional cell. Valleys with a barrier of under 15 meV between them count as one. Where the coupling parts the spins, a valley that is named for a point may lie beside it. Where two bands cross, the interpolation can make the crossing look like a valley.", "The sums count the calculated bands' states within 1.2 eV of the band edges, with BoltzTraP2's limit on the Fermi function's argument (fd._FD_XMAX) set to 60. For the second set, our script finds the mean squared velocity at each energy in bins of 0.005 meV, on up to eight randomly shifted k-meshes.", "BoltzTraP2 interpolated the bands from 2,847 k-points that symmetry leaves distinct, and misses further points near the edges by about 2 meV. The crystal's lattice planes lie up to 8.1 Å apart, so each k-point near a band edge was put on a line of 16 across the zone, at right angles to those planes. As a check, the sums were repeated with lines of half as many, and with a Fourier series that is smoother from one line to the next, and on a coarser mesh of the interpolated bands, each time with other random shifts. That changes the given tables of Seebeck coefficients and conductivities by 4% or less, with a coefficient's size taken as at least 86 μV/K and at most 500.", "The undoped values hang on the gap, and the coefficient above all on the assumption that electrons and holes have the same relaxation time. At 300 K the two sets disagree even in its sign, so the bands alone don't settle it.", "The highest power factor is sought among the dopings of 10¹⁷ to 10²¹ per cm³ that give the coefficient the carriers' own sign, and leave the Fermi level within 0.5 eV of the gap. At 300 K its coefficient is under 100 μV/K in size, so the carriers' own conduction of heat would leave a poor thermoelectric.", "The remaining notes are on the crystal's structure and ground state.", "Another structure of this formula, one from the Materials Project in space group R-3m, lies 53 meV per atom below the crystal."]}, "run_times": {"this_property": ["r²SCAN single point, 2 runs (4 atoms): 5 s (75 k-points) and 8 s (338 k-points) on 4 vCPUs (AMD EPYC).", "r²SCAN single point with band energies, 4 runs (4 atoms, 196 k-points): from 7 s (bands at 26 k-points) to 13 s (bands at 99 k-points) on 4 vCPUs (AMD EPYC), summing to 36 s.", "r²SCAN+SOC single point with band energies, 4 runs (4 atoms, 196 k-points): from 11 s (bands at 42 k-points) to 31 s (bands at 235 k-points) on 16 vCPUs (AMD EPYC), summing to 83 s.", "r²SCAN+SOC single point with band energies, 10 runs (4 atoms, 196 k-points): from 89 s to 3.9 min (both of those: bands at 230 k-points) on 4 vCPUs (Intel Xeon), summing to 24 min.", "BoltzTraP2, band interpolation and Boltzmann transport, 2 runs (4 atoms, 8 bands, 2,847 irreducible k-points): 2.9 to 3.0 min each on 16 vCPUs.", "BoltzTraP2, band interpolation and Boltzmann transport, 2 runs (4 atoms, 8 bands): 75 s (2,847 irreducible k-points) and 84 s (1,607 irreducible k-points) on 4 vCPUs.", "BoltzTraP2, band interpolation and search for valleys (4 atoms, 8 bands, 560 irreducible k-points): 19 s on 4 vCPUs (AMD EPYC).", "Together these used 3.8 vCPU-hours."]}}